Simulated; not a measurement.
{"formula": "RhSnS3", "space_group": "P2_1/m", "property": "optical response and colour of a metal", "method": {"name": "r²SCAN+rVV10", "program": "dft", "known_error": "In our tests on 21 metals, its reflectance near 633 nm missed the measured one by 4 percentage points in the median, but by 19 to 28 in copper, TiN and AuAl₂, and in an earlier test by 38 in VN."}, "notes": ["The spectrum is that of independent particles, without local fields or spin–orbit coupling. The free electrons' damping isn't calculated, but taken as 0.1 eV. The transitions between bands are smeared by 0.1 eV, and their lifetimes, which would smooth peaks and dips, are left out.", "A reflectance is a flat surface's at normal incidence, and the colour is that of its mirror reflection in daylight. They and ε are means over polarisations. The film is free-standing and has that mean ε, and the sunlight is AM1.5G. The sphere is far smaller than the wavelength, and a value for a range is a mean over photon energy. The dip is the lowest clear local minimum from 390 to 750 nm, and its place is only rough.", "Local fields would change ε most for light polarised perpendicular to its layers.", "The lowest plasmon is taken as the first energy at which ε₁ rises through zero with an ε₂ under 2, or under 5 if that zero is sharp. The strongest peak of energy loss can lie far higher. Over 8 eV ε₁ often grazes zero, so the plasmon can be many eV wide, and another zero could have counted. Its energy hasn't been tested against measurement."], "structure": {"cell": {"a": 6.312, "b": 3.631, "c": 8.632, "beta": 90.89}, "sites": [["Rh", "2e", 0.0817, 0.25, 0.1721], ["Sn", "2e", 0.4152, 0.25, 0.7982], ["S", "2e", 0.0533, 0.25, 0.6792], ["S", "2e", 0.3866, 0.25, 0.3386], ["S", "2e", 0.7887, 0.25, 0.9877]], "relaxed_in": "r²SCAN+rVV10", "starting_structure": "a calculated one from the Alexandria database"}, "values": {"unscreened_plasma_energy_of_free_electrons_eV": 1.8, "least_unscreened_plasma_energy_over_polarisations_eV": 1.42, "polarisation_of_plasmon_and_onset": "in the direction in which the crystal conducts best", "lowest_plasmon_eV": 19.8, "interband_onset_eV": 0.3, "reflectance_percent": {"450 nm": 39, "550 nm": 39, "633 nm": 44, "650 nm": 47}, "permittivity_at_633_nm": {"ε1": 6.6, "ε2": 13}, "dip_in_reflectance": {"wavelength_nm": 580, "reflectance_percent": 38}, "interband_ε2": {"0.5 eV": 8.4, "0.75 eV": 7.0, "1 eV": 5.2, "1.25 eV": 15, "1.5 eV": 21, "2 eV": 12, "3 eV": 12, "5 eV": 7.6}, "colour_CIELAB": {"L*": 69, "a*": 1, "b*": 1, "C*": 1}, "sunlight_absorbed_by_an_opaque_piece_percent": 57, "daylight_through_a_10_nm_film_percent": 33, "width_of_hyperbolic_range_eV": 0.09, "absorption_of_a_small_sphere_in_water_um2_per_um3": {"400 to 700 nm": 13, "700 to 1350 nm": 3.0}, "mean_interband_ε2_from_800_to_2500_nm": 11}, "ground_state": {"method": "r²SCAN+rVV10", "program": "dft", "energy_above_hull_meV_per_atom": 89, "magnetic_order": "none"}, "notes_on_the_results": {"notes": ["The free electrons' plasma energy is 1.80 eV (2.3 along b, 1.5 at 32° from c and 1.4 at 33° from a). The plasmon is given for light polarised in the direction in which the crystal conducts best. That polarisation's ε₁ first rises through zero at 0.47 eV, but with an ε₂ of 7.0 that is too damped to count as a plasmon. The lowest zero that is sharp, or has little loss, is the plasmon at 19.80 eV.", "Up to 8 eV, the mean ε₂ of the transitions between bands has local peaks of 9.3 at 0.6 eV and 22 at 1.6 eV. For light polarised in the direction in which the crystal conducts best, the ε₂ of the transitions between bands first reaches 1 at 0.30 eV. A clear window, in which it stays under 1 just above the plasmon, is looked for only where the plasmon lies under 5 eV.", "At 633 nm, by axis, ε is −1.7 + 8.7i along a, 6.8 + 16i along b and 15 + 14i along c.", "Between 0.5 and 5 eV, a small sphere of it in water absorbs with its most prominent peak at 2.00 eV, where its cross-section for each volume is 13 μm² per μm³ and ε is −0.21 + 7.7i for the polarisation that absorbs most. By 5 eV that cross-section has risen further, to 57. The sphere's plasmon needs ε₁ near −3.5 and a small ε₂.", "From 0.3 eV, the lowest energy that is looked at, to 0.39 eV the crystal is hyperbolic: ε₁ is negative for one polarisation and positive for another, and in both larger in size than ε₂. The loss matters least at 0.31 eV, where ε is −28 + 17i along b and 14 + 8.8i nearly perpendicular to the bc plane. Its upper end is set by the negative ε₁, and just beyond it ε is −8.5 + 9.5i along b."]}, "run_times": {"this_property": ["r²SCAN+rVV10 single point with independent-particle optics (10 atoms, 288 k-points, 118 bands, k·p interpolation between the k-points): 28 s on 16 vCPUs (AMD EPYC)."]}}